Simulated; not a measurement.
{"formula": "Co5RhO8", "space_group": "R-3m", "property": "effective masses", "method": {"name": "r²SCAN+U without spin–orbit coupling or phonons, as the bare bands' conductivity masses, averaged over each edge's carriers at 300 K", "program": "The DFT code and BoltzTraP2 26.3.1"}, "notes": ["A carrier's mass is the harmonic mean over directions.", "The distance to the next band is the least at one k-point, among the states within 0.1 eV of the edge.", "The moments are held in their order, which a real crystal may have lost at 300 K. Another order, even of nearly the same energy, can halve or double a heavy mass.", "These masses can depend strongly on the U, and with the same U two codes differed by a quarter in one of our tests. Real carriers in such a crystal may hop as small polarons, which are left out.", "The remaining notes are on the crystal's structure and ground state.", "In our tests on oxides, the gap in r²SCAN with a U missed measured ones by 0.5 eV on average, and was about as often too wide as too narrow.", "r²SCAN+U can choose the wrong magnetic order, or give one to a crystal that really has none."], "caution": "Some of these results are doubtful; see the notes after them.", "values": {"electron_mass_mₑ": 1.0, "electron_masses_by_direction_mₑ": {"in the ab plane": 0.99, "along c": 1.1}, "electron_density_of_states_mass_mₑ": 2.1, "effective_density_of_conduction_states_at_300_K_per_cm3": 7.4e+19, "distance_to_the_next_conduction_band_of_its_spin_eV": 0.1, "hole_mass_mₑ": 5.5, "hole_masses_by_direction_mₑ": {"in the ab plane": 8.8, "along c": 3.1}, "hole_density_of_states_mass_mₑ": 15, "effective_density_of_valence_states_at_300_K_per_cm3": 1.5e+21, "distance_to_the_next_valence_band_of_its_spin_eV": 0.0}, "structure": {"cell": {"a": 5.742, "c": 14.481}, "sites": [["Co", "6c", 0, 0, 0.3736], ["Co", "9d", 0.5, 0, 0.5], ["Rh", "3a", 0, 0, 0], ["O", "6c", 0, 0, 0.2366], ["O", "18h", 0.152, 0.848, 0.0929]], "relaxed_in": "r²SCAN+U (U = 2.3 eV on Co)", "starting_structure": "a guess, made by putting other elements into another crystal's structure, and relaxing or resizing it with learned potentials"}, "ground_state": {"method": "r²SCAN+U", "program": "dft", "energy_above_hull_meV_per_atom": 3, "magnetic_order": "antiferromagnetic"}, "notes_on_the_results": {"notes": ["The gap of these bands, 1.65 eV, is well under HSE06's, 3.02, but HSE06 can overstate the gaps of such compounds, so either may be the nearer.", "The magnetic cell is twice as large as the crystal's primitive cell. That folds the bands, so the next band can be the same one, brought from another wavevector."], "on_the_method": {"known_error": "We have no test on magnets or on bands as narrow as its holes', whose masses depend strongly on the functional and the U, and whose real carriers often hop as small polarons."}}, "run_times": {"this_property": ["r²SCAN+U single point with band energies, 5 runs (28 atoms, 200 k-points, spin-polarised): from 24 s (bands at 28 k-points) to 1.9 min (bands at 320 k-points) on 16 vCPUs (AMD EPYC), summing to 6.3 min.", "BoltzTraP2, band interpolation and Boltzmann transport (28 atoms, 20 bands, 425 irreducible k-points): 10 s on 4 vCPUs (AMD EPYC).", "Together these used 1.7 vCPU-hours."]}}